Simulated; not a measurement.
{"material": "amorphous Si₂Y₂O₇ on monolayer WSe₂", "family": "amorphous insulators on monolayer channels", "design": {"channel": "WSe2", "host": "Y", "guest": "Si", "share": 0.5, "nitrogen": 0}, "what": "one cell of amorphous Si₂Y₂O₇", "formula": "Y20O70Si20", "method": "Quenched from the melt with the learned potential PET-MAD, which also gave the vibrations, and relaxed with its cell in r²SCAN (our DFT code). The gap with vibrations is from one snapshot, so its difference from the gap at rest is noisy. A gap is at Γ. It passes over one filled level for every 20 anions, and up to as many empty ones that are spread over fewer than ten atoms. The optical permittivity is from r²SCAN in VASP.", "check_against_measurements": {"summary": "This method failed its check, against 20 barriers for holes by photoemission on MoS₂ and WS₂ of one or more layers. A change of insulator was 1.31 eV off (root mean square), where 0.5 was allowed and predicting no change gives 1.28. The values were 1.0 eV off, and the worst, one each of TiO₂ and ZnO, 2.5 eV. Three changes of channel on silica were 0.95 eV off, against 0.57. Six conduction edges by internal photoemission were from 0.4 eV too low to 1.4 eV too high. These figures are from before hydrogen was tethered to the anions in the melt. The channel's gap, which the barrier for electrons subtracts, is unchecked, as are the density, the permittivity and the bonds.", "properties": {}}, "caveats": ["By our own rule, a cell is partly crystallised if its cations' strongest Bragg peak is over half a perfect crystal's. Glassy ones have 0.15 to 0.4 of it, and some lie between.", "The hybrid's gaps of these glasses can miss those of real films by about 2 eV either way. Silica's is 9.9 eV against a measured 8.9 (Afanas'ev and Stesmans, 2000)."], "quench_ps": 14.1, "partly_crystallised": false, "density_g_cm3": 3.672, "optical_permittivity_zz": 2.874, "gap_ev": {"r2scan": 4.735, "hse06": 5.79, "dielectric_dependent_pbe0": 7.453, "dielectric_dependent_pbe0_with_vibrations": 7.194}, "cations": {"Si": {"anions_around": 4.0, "median_bond_angstrom": 1.624}, "Y": {"anions_around": 6.6, "median_bond_angstrom": 2.335}}, "largest_force_left_ev_angstrom": 0.038, "structure_from_learned_potential": {"lattice_angstrom": [[11.616, 0.0, 0.0], [0.0, 11.616, 0.0], [0.0, 0.0, 11.616]], "sites_fractional": [["O", 0.9565, 0.1631, 0.1733], ["Y", 0.3947, 0.4405, 0.4013], ["O", 0.4676, 0.993, 0.0014], ["O", 0.7932, 0.4509, 0.7646], ["O", 0.4654, 0.048, 0.2306], ["Y", 0.922, 0.8612, 0.8494], ["Y", 0.6291, 0.3895, 0.8339], ["Y", 0.7457, 0.6314, 0.7495], ["Y", 0.6926, 0.9387, 0.6565], ["O", 0.3715, 0.446, 0.2122], ["Si", 0.3251, 0.3507, 0.9333], ["O", 0.7107, 0.3583, 0.0044], ["O", 0.2674, 0.779, 0.9853], ["O", 0.1016, 0.3883, 0.5912], ["O", 0.2517, 0.9493, 0.3266], ["O", 0.5868, 0.5077, 0.1327], ["Si", 0.8932, 0.1277, 0.7886], ["O", 0.8313, 0.885, 0.0205], ["O", 0.7784, 0.5975, 0.3751], ["O", 0.7631, 0.188, 0.8206], ["Si", 0.4878, 0.7585, 0.5165], ["Si", 0.4081, 0.979, 0.1233], ["Si", 0.0492, 0.236, 0.2508], ["O", 0.7974, 0.5651, 0.0744], ["O", 0.0981, 0.721, 0.5762], ["O", 0.5492, 0.2466, 0.445], ["O", 0.0481, 0.923, 0.0943], ["Si", 0.3902, 0.3157, 0.6846], ["O", 0.2918, 0.2159, 0.9437], ["O", 0.5408, 0.2122, 0.8739], ["Y", 0.7137, 0.335, 0.3829], ["Si", 0.8979, 0.5411, 0.4226], ["O", 0.2193, 0.4342, 0.9706], ["O", 0.9612, 0.2093, 0.7011], ["O", 0.2812, 0.612, 0.7814], ["Y", 0.4479, 0.6932, 0.7614], ["O", 0.7263, 0.8151, 0.8172], ["Si", 0.6027, 0.2285, 0.5761], ["O", 0.7337, 0.2748, 0.5701], ["O", 0.9274, 0.6759, 0.9192], ["Si", 0.1073, 0.8381, 0.4953], ["O", 0.1345, 0.7705, 0.3713], ["O", 0.2291, 0.556, 0.4191], ["O", 0.2245, 0.8995, 0.5425], ["Y", 0.1875, 0.2437, 0.5311], ["Si", 0.3164, 0.9503, 0.4506], ["Si", 0.6498, 0.1284, 0.8823], ["Si", 0.9189, 0.8694, 0.1277], ["O", 0.8993, 0.7535, 0.6913], ["O", 0.072, 0.1667, 0.3726], ["O", 0.3498, 0.8679, 0.7873], ["Y", 0.9067, 0.3746, 0.6365], ["O", 0.4357, 0.8747, 0.4501], ["Si", 0.2344, 0.864, 0.8633], ["Y", 0.883, 0.0282, 0.3869], ["O", 0.5856, 0.4816, 0.4048], ["O", 0.7612, 0.3776, 0.2086], ["O", 0.3722, 0.3826, 0.8042], ["O", 0.681, 0.5966, 0.5811], ["O", 0.0008, 0.9198, 0.4859], ["O", 0.3926, 0.6131, 0.0725], ["O", 0.4023, 0.834, 0.1483], ["O", 0.7276, 0.9665, 0.4684], ["Y", 0.1905, 0.8374, 0.1883], ["Si", 0.3993, 0.7456, 0.0355], ["O", 0.1665, 0.227, 0.1655], ["O", 0.3263, 0.1933, 0.6839], ["O", 0.3526, 0.0827, 0.4621], ["O", 0.8714, 0.9239, 0.243], ["O", 0.4403, 0.3949, 0.0057], ["Y", 0.1309, 0.6107, 0.8938], ["O", 0.9192, 0.5792, 0.5573], ["Si", 0.9217, 0.6248, 0.049], ["Y", 0.6457, 0.891, 0.963], ["O", 0.282, 0.2965, 0.3796], ["O", 0.1838, 0.637, 0.2118], ["Y", 0.1191, 0.1014, 0.0182], ["O", 0.5729, 0.7075, 0.4165], ["O", 0.0302, 0.3711, 0.2552], ["O", 0.502, 0.7631, 0.9481], ["O", 0.5314, 0.3119, 0.6661], ["Y", 0.5791, 0.0545, 0.3979], ["O", 0.2719, 0.0145, 0.1205], ["O", 0.5805, 0.5674, 0.8135], ["Si", 0.4511, 0.49, 0.1076], ["O", 0.6039, 0.0114, 0.8175], ["Y", 0.3915, 0.0759, 0.8394], ["O", 0.0499, 0.5727, 0.7295], ["O", 0.5855, 0.0931, 0.5975], ["O", 0.5543, 0.8054, 0.6304], ["O", 0.9648, 0.0962, 0.9056], ["O", 0.3403, 0.397, 0.5831], ["Y", 0.1648, 0.4463, 0.1553], ["Si", 0.7154, 0.456, 0.1035], ["Y", 0.2934, 0.1379, 0.2835], ["Si", 0.9891, 0.6638, 0.644], ["O", 0.8581, 0.0035, 0.7325], ["Si", 0.655, 0.597, 0.4475], ["O", 0.2157, 0.9986, 0.893], ["O", 0.6901, 0.0849, 0.0092], ["O", 0.3968, 0.6642, 0.5649], ["O", 0.9445, 0.7304, 0.1411], ["O", 0.0082, 0.5859, 0.3525], ["Y", 0.7804, 0.2008, 0.1273], ["Si", 0.1401, 0.6305, 0.3437], ["O", 0.8787, 0.4055, 0.4422], ["O", 0.1133, 0.8036, 0.8331], ["Y", 0.2173, 0.5448, 0.6172], ["O", 0.7306, 0.1531, 0.3068], ["O", 0.0317, 0.5392, 0.0528]]}, "structure_after_r2scan": {"lattice_angstrom": [[11.285, -0.104, -0.203], [-0.104, 11.493, 0.188], [-0.203, 0.188, 12.071]], "sites_fractional": [["O", 0.9309, 0.1646, 0.2002], ["Y", 0.3977, 0.4272, 0.3999], ["O", 0.4734, 0.9877, 0.0069], ["O", 0.7922, 0.4641, 0.7553], ["O", 0.4765, 0.0425, 0.2295], ["Y", 0.9211, 0.8545, 0.8475], ["Y", 0.6384, 0.3948, 0.837], ["Y", 0.7268, 0.6385, 0.7135], ["Y", 0.6968, 0.9481, 0.6587], ["O", 0.3818, 0.4225, 0.206], ["Si", 0.3229, 0.35, 0.9274], ["O", 0.7196, 0.3666, 0.0074], ["O", 0.2627, 0.7735, 0.9839], ["O", 0.1005, 0.3895, 0.5825], ["O", 0.257, 0.95, 0.325], ["O", 0.5907, 0.5164, 0.1199], ["Si", 0.8968, 0.1386, 0.7955], ["O", 0.8366, 0.8787, 0.0132], ["O", 0.7755, 0.6174, 0.3722], ["O", 0.7621, 0.1966, 0.819], ["Si", 0.4891, 0.754, 0.5237], ["Si", 0.416, 0.9742, 0.1251], ["Si", 0.0415, 0.2351, 0.2585], ["O", 0.8106, 0.5701, 0.0891], ["O", 0.1025, 0.7212, 0.5776], ["O", 0.5406, 0.2619, 0.4542], ["O", 0.048, 0.9413, 0.1093], ["Si", 0.3903, 0.3095, 0.6864], ["O", 0.2923, 0.2126, 0.9448], ["O", 0.5407, 0.2149, 0.8794], ["Y", 0.7127, 0.3356, 0.3823], ["Si", 0.8941, 0.5545, 0.4241], ["O", 0.2136, 0.4269, 0.966], ["O", 0.9638, 0.2236, 0.7109], ["O", 0.2806, 0.6069, 0.7837], ["Y", 0.4434, 0.6986, 0.7687], ["O", 0.7238, 0.8142, 0.8127], ["Si", 0.6025, 0.2354, 0.5792], ["O", 0.7376, 0.2794, 0.5687], ["O", 0.9369, 0.6771, 0.928], ["Si", 0.1094, 0.833, 0.4886], ["O", 0.1532, 0.7648, 0.3778], ["O", 0.24, 0.5486, 0.4269], ["O", 0.2209, 0.9111, 0.5365], ["Y", 0.183, 0.2444, 0.5232], ["Si", 0.3186, 0.9537, 0.4488], ["Si", 0.6517, 0.13, 0.8817], ["Si", 0.9178, 0.8759, 0.126], ["O", 0.8994, 0.7555, 0.6908], ["O", 0.0599, 0.1669, 0.3803], ["O", 0.3517, 0.873, 0.7969], ["Y", 0.9056, 0.3847, 0.6348], ["O", 0.4405, 0.8789, 0.4661], ["Si", 0.2325, 0.8613, 0.8668], ["Y", 0.8781, 0.0239, 0.3712], ["O", 0.584, 0.4846, 0.3689], ["O", 0.7523, 0.3753, 0.2107], ["O", 0.363, 0.3767, 0.7986], ["O", 0.6656, 0.5639, 0.559], ["O", 0.994, 0.9037, 0.4641], ["O", 0.3792, 0.6041, 0.0797], ["O", 0.4018, 0.8262, 0.1479], ["O", 0.7292, 0.9702, 0.4754], ["Y", 0.1884, 0.8344, 0.1932], ["Si", 0.3954, 0.7384, 0.04], ["O", 0.1538, 0.2149, 0.1721], ["O", 0.3267, 0.1837, 0.6863], ["O", 0.3627, 0.0867, 0.4521], ["O", 0.8504, 0.921, 0.2293], ["O", 0.4411, 0.3988, 0.998], ["Y", 0.127, 0.6003, 0.8887], ["O", 0.9101, 0.5931, 0.554], ["Si", 0.9354, 0.631, 0.0558], ["Y", 0.6473, 0.8857, 0.9564], ["O", 0.2736, 0.2923, 0.372], ["O", 0.1914, 0.6308, 0.2243], ["Y", 0.1272, 0.1049, 0.016], ["O", 0.5555, 0.7038, 0.4175], ["O", 0.0366, 0.3736, 0.255], ["O", 0.5011, 0.7518, 0.9572], ["O", 0.536, 0.3098, 0.6735], ["Y", 0.575, 0.0561, 0.4075], ["O", 0.278, 0.0131, 0.1217], ["O", 0.5778, 0.5691, 0.8034], ["Si", 0.4523, 0.4833, 0.1042], ["O", 0.6001, 0.0147, 0.8171], ["Y", 0.39, 0.0745, 0.8445], ["O", 0.0456, 0.5662, 0.7238], ["O", 0.5858, 0.097, 0.5971], ["O", 0.5781, 0.7866, 0.6287], ["O", 0.9686, 0.1113, 0.9115], ["O", 0.3421, 0.3875, 0.5803], ["Y", 0.1736, 0.4437, 0.1552], ["Si", 0.7211, 0.4601, 0.1051], ["Y", 0.3017, 0.1382, 0.2758], ["Si", 0.989, 0.667, 0.6434], ["O", 0.8622, 0.0122, 0.7425], ["Si", 0.6463, 0.5943, 0.4308], ["O", 0.2114, 0.994, 0.8984], ["O", 0.6989, 0.0826, 0.0026], ["O", 0.3885, 0.6727, 0.5797], ["O", 0.9652, 0.7389, 0.1414], ["O", 0.0107, 0.5924, 0.3604], ["Y", 0.7583, 0.1981, 0.1362], ["Si", 0.1499, 0.6242, 0.3503], ["O", 0.8755, 0.4171, 0.4422], ["O", 0.1128, 0.7982, 0.8243], ["Y", 0.2229, 0.5407, 0.619], ["O", 0.7144, 0.1542, 0.3131], ["O", 0.0459, 0.5442, 0.058]]}, "run_times": ["r²SCAN and HSE06 on the channel in our DFT code, 2 runs (3 to 12 atoms): 24 to 45 s each on 16 vCPUs (AMD EPYC, Intel Xeon).", "melt, quench and vibrations of the glass with PET-MAD, 6 runs (110 atoms): 1,613 to 2,934 s each on 4 vCPUs (AMD EPYC).", "r²SCAN relaxation of the glass in our DFT code, 6 runs (110 atoms): 93 to 789 s each on 16 vCPUs (AMD EPYC, Intel Xeon).", "levels of the glass in our DFT code, once with HSE06 and twice with dielectric-dependent PBE0, 6 runs (110 atoms): 239 to 396 s each on 16 vCPUs (AMD EPYC, Intel Xeon).", "melt and quench of the film with PET-MAD, 16 runs (144 atoms): 1,553 to 2,821 s each on 4 vCPUs (AMD EPYC).", "relaxation of the sheet on the film with PET-MAD and D3, 16 runs (180 atoms): 412 to 850 s each on 4 vCPUs (AMD EPYC).", "r²SCAN+rVV10 relaxation of the stack in our DFT code, 16 runs (180 atoms): 55 to 160 s each on 16 vCPUs (AMD EPYC, Intel Xeon)."]}